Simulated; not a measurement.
{"material": "amorphous Be₀.₇Ta₀.₃O₀.₈₈N₀.₃₈ on 4H-SiC", "family": "amorphous insulators on GaN and silicon carbide", "design": {"channel": "4H-SiC", "host": "Be", "guest": "Ta", "share": 0.3, "nitrogen": 0.3}, "what": "one cell of amorphous Be₀.₇Ta₀.₃O₀.₈₈N₀.₃₈", "formula": "Be40Ta17N21O51", "method": "Quenched from the melt with the learned potential PET-MAD, which also gave the vibrations, and relaxed with its cell in r²SCAN (our DFT code). The gap with vibrations is from one snapshot, so its difference from the gap at rest is noisy. A gap is at Γ. It passes over one filled level for every 20 anions, and up to as many empty ones that are spread over fewer than ten atoms. The optical permittivity is from r²SCAN in VASP.", "check_against_measurements": {"summary": "Barriers for holes were compared with 18 photoemission values from three groups, mostly of simple oxides on GaN. A change of insulator within one group's values was 0.63 eV off, against 1.03 eV for predicting no change, but among the metal oxides alone it was hardly better than predicting no change. Barriers for electrons failed the same check (1.6 eV off, no better than no change), and oxynitrides, the interface's own dipole and the other properties are unchecked.", "properties": {"barrier for holes": {"bar": "missed, with an error in a change of 0.63 eV, where 0.5 was allowed and predicting no change gives 1.03", "least_change_taken_as_resolved": "0.65 eV"}}, "failed": {"barrier for electrons": "an error in a change of 1.63 eV, against a bar of 0.50 and 1.60 for predicting no change"}}, "known_limit": "Against 12 measured cases on GaN and SiC, ten of this method's conduction edges were within about 0.8 eV, as often high as low. MgO's was about 3 eV too low, and that of an oxide of Al and Ti 1.5 eV too high. So a change in the barrier for electrons between insulators was no better than predicting none.", "caveats": ["By our own rule, a cell is partly crystallised if its cations' strongest Bragg peak is over half a perfect crystal's. Glassy ones have 0.15 to 0.4 of it, and some lie between.", "The hybrid's gaps of these glasses can miss those of real films by about 2 eV either way. Silica's is 9.9 eV against a measured 8.9 (Afanas'ev and Stesmans, 2000), and MgO's barriers on GaN are 2.3 eV for holes and 0.1 for electrons, against a measured 1.2 and 2.8 (Supardan and colleagues, 2019)."], "quench_ps": 15.3, "partly_crystallised": false, "density_g_cm3": 5.309, "optical_permittivity_zz": 3.92, "gap_ev": {"r2scan": 3.567, "hse06": 4.239, "dielectric_dependent_pbe0": 5.039, "dielectric_dependent_pbe0_with_vibrations": 4.859}, "cations": {"Be": {"anions_around": 3.45, "median_bond_angstrom": 1.613}, "Ta": {"anions_around": 5.235, "median_bond_angstrom": 1.988}}, "largest_force_left_ev_angstrom": 0.038, "structure_from_learned_potential": {"lattice_angstrom": [[11.254, 0.0, 0.0], [0.0, 11.254, 0.0], [0.0, 0.0, 11.254]], "sites_fractional": [["O", 0.9011, 0.8105, 0.5541], ["O", 0.07, 0.8109, 0.7322], ["Be", 0.0737, 0.2626, 0.7672], ["N", 0.3866, 0.5097, 0.1651], ["O", 0.8369, 0.2064, 0.9978], ["Be", 0.6371, 0.0138, 0.853], ["O", 0.2521, 0.7643, 0.5101], ["Ta", 0.2192, 0.4273, 0.7718], ["O", 0.0176, 0.2901, 0.4018], ["Be", 0.3121, 0.6328, 0.1623], ["O", 0.4858, 0.2296, 0.7501], ["Be", 0.1253, 0.045, 0.5012], ["O", 0.64, 0.3233, 0.9232], ["Be", 0.6125, 0.0055, 0.1983], ["O", 0.7451, 0.064, 0.1554], ["Be", 0.2763, 0.8152, 0.0336], ["O", 0.8574, 0.5343, 0.9116], ["Be", 0.6383, 0.0709, 0.4534], ["Be", 0.3793, 0.5291, 0.0181], ["O", 0.6859, 0.0041, 0.5643], ["Be", 0.7736, 0.5025, 0.8161], ["Be", 0.0346, 0.4944, 0.5996], ["Be", 0.9253, 0.8457, 0.6952], ["Be", 0.4466, 0.1125, 0.7997], ["O", 0.2675, 0.2213, 0.3536], ["N", 0.7212, 0.1176, 0.7741], ["Be", 0.4572, 0.3441, 0.6809], ["N", 0.2799, 0.1099, 0.0704], ["N", 0.0701, 0.117, 0.2204], ["Ta", 0.2625, 0.2864, 0.9946], ["Be", 0.7809, 0.0206, 0.2915], ["N", 0.3524, 0.4375, 0.6743], ["O", 0.5185, 0.3456, 0.3285], ["N", 0.5585, 0.7498, 0.9037], ["O", 0.5579, 0.6386, 0.3432], ["N", 0.2846, 0.6973, 0.2864], ["O", 0.6709, 0.2112, 0.4396], ["O", 0.1692, 0.5955, 0.798], ["Be", 0.5885, 0.9078, 0.5976], ["Be", 0.3947, 0.7752, 0.5655], ["Ta", 0.1295, 0.0232, 0.0884], ["Ta", 0.4542, 0.4949, 0.3135], ["O", 0.7482, 0.5628, 0.1726], ["Ta", 0.9516, 0.8192, 0.3854], ["Ta", 0.8299, 0.9062, 0.0862], ["Be", 0.7742, 0.0369, 0.6621], ["Be", 0.1947, 0.5862, 0.9612], ["N", 0.7853, 0.7389, 0.3751], ["O", 0.7858, 0.2912, 0.2226], ["O", 0.4757, 0.1185, 0.4432], ["N", 0.1832, 0.8773, 0.1537], ["O", 0.6779, 0.5545, 0.528], ["N", 0.0609, 0.3708, 0.6721], ["Ta", 0.8702, 0.0902, 0.8907], ["Be", 0.4595, 0.1244, 0.028], ["Ta", 0.2252, 0.8613, 0.3196], ["O", 0.0395, 0.1267, 0.5662], ["O", 0.4147, 0.8615, 0.0259], ["O", 0.9801, 0.1711, 0.7933], ["O", 0.4609, 0.6452, 0.5661], ["Ta", 0.132, 0.2673, 0.2806], ["N", 0.9704, 0.9895, 0.998], ["Ta", 0.6617, 0.2766, 0.7711], ["N", 0.6565, 0.5779, 0.7731], ["Be", 0.803, 0.5172, 0.4879], ["Be", 0.8954, 0.3858, 0.6523], ["Ta", 0.4147, 0.8751, 0.8477], ["N", 0.1988, 0.2615, 0.8403], ["Be", 0.5605, 0.6015, 0.8865], ["Ta", 0.6749, 0.7503, 0.7678], ["N", 0.8951, 0.9185, 0.2493], ["Be", 0.1443, 0.9093, 0.8116], ["O", 0.2925, 0.6703, 0.0286], ["O", 0.6583, 0.7697, 0.5891], ["N", 0.651, 0.8349, 0.1413], ["O", 0.6472, 0.9961, 0.3359], ["N", 0.3399, 0.7753, 0.7267], ["N", 0.2744, 0.4536, 0.9424], ["O", 0.5861, 0.3792, 0.6458], ["Ta", 0.6853, 0.6998, 0.2477], ["O", 0.8756, 0.7476, 0.0696], ["Be", 0.8145, 0.4358, 0.2315], ["Be", 0.6368, 0.5063, 0.6472], ["Be", 0.013, 0.2579, 0.5475], ["Be", 0.5851, 0.6547, 0.507], ["O", 0.7975, 0.3811, 0.7522], ["N", 0.3468, 0.979, 0.3191], ["O", 0.1416, 0.0178, 0.7336], ["O", 0.4363, 0.2695, 0.0044], ["Be", 0.4555, 0.9751, 0.4188], ["Be", 0.3302, 0.1138, 0.4248], ["O", 0.9372, 0.4517, 0.1665], ["Be", 0.5467, 0.8132, 0.0366], ["O", 0.5001, 0.0707, 0.149], ["O", 0.8987, 0.9859, 0.7077], ["Be", 0.2594, 0.0407, 0.6675], ["O", 0.8322, 0.7788, 0.7818], ["O", 0.8134, 0.4395, 0.3749], ["O", 0.4725, 0.886, 0.5216], ["Be", 0.54, 0.2328, 0.3978], ["Be", 0.3874, 0.5284, 0.5669], ["O", 0.9028, 0.511, 0.5817], ["Be", 0.3716, 0.0447, 0.1868], ["O", 0.871, 0.1053, 0.3631], ["N", 0.0788, 0.5739, 0.0438], ["Ta", 0.1918, 0.7147, 0.6719], ["O", 0.3682, 0.017, 0.7484], ["O", 0.8678, 0.2808, 0.5618], ["Ta", 0.1983, 0.5883, 0.3869], ["O", 0.5789, 0.9087, 0.7486], ["Be", 0.9847, 0.0345, 0.3094], ["Ta", 0.916, 0.5811, 0.0542], ["Ta", 0.823, 0.2663, 0.3969], ["O", 0.2575, 0.0654, 0.5339], ["Be", 0.5239, 0.3724, 0.9716], ["N", 0.0783, 0.9436, 0.4038], ["O", 0.743, 0.9638, 0.9369], ["Be", 0.0178, 0.0688, 0.69], ["Be", 0.0793, 0.4671, 0.1491], ["O", 0.2334, 0.8841, 0.9129], ["O", 0.1453, 0.3334, 0.1166], ["O", 0.1356, 0.4675, 0.2871], ["Be", 0.7743, 0.7706, 0.5151], ["O", 0.5099, 0.0539, 0.9096], ["N", 0.3353, 0.496, 0.4356], ["O", 0.132, 0.5838, 0.5598], ["O", 0.0513, 0.6972, 0.3484], ["O", 0.5026, 0.5062, 0.9593], ["Be", 0.7859, 0.1959, 0.1248]]}, "structure_after_r2scan": {"lattice_angstrom": [[11.297, 0.045, -0.181], [0.045, 11.305, -0.032], [-0.181, -0.032, 11.137]], "sites_fractional": [["O", 0.8997, 0.8155, 0.5538], ["O", 0.0684, 0.8105, 0.7317], ["Be", 0.0774, 0.2597, 0.7658], ["N", 0.39, 0.513, 0.1695], ["O", 0.8398, 0.2059, 0.9966], ["Be", 0.6397, 0.0138, 0.8479], ["O", 0.2514, 0.7537, 0.5115], ["Ta", 0.2179, 0.4272, 0.7741], ["O", 0.0163, 0.2915, 0.4013], ["Be", 0.3131, 0.6354, 0.1651], ["O", 0.4836, 0.2298, 0.7464], ["Be", 0.1262, 0.0461, 0.5035], ["O", 0.6385, 0.3243, 0.9242], ["Be", 0.6138, 0.9996, 0.1955], ["O", 0.7457, 0.0632, 0.1506], ["Be", 0.2776, 0.8154, 0.0307], ["O", 0.8641, 0.5373, 0.9071], ["Be", 0.6385, 0.0671, 0.4497], ["Be", 0.3799, 0.5292, 0.0205], ["O", 0.6841, 0.9983, 0.5625], ["Be", 0.7753, 0.5032, 0.8137], ["Be", 0.0327, 0.4938, 0.5998], ["Be", 0.924, 0.8471, 0.6952], ["Be", 0.4505, 0.1143, 0.8017], ["O", 0.267, 0.2237, 0.3571], ["N", 0.7211, 0.1201, 0.7702], ["Be", 0.4527, 0.3452, 0.6804], ["N", 0.2688, 0.1152, 0.0765], ["N", 0.0662, 0.1163, 0.2261], ["Ta", 0.2646, 0.2842, 0.9976], ["Be", 0.7825, 0.0206, 0.2887], ["N", 0.3484, 0.4403, 0.6782], ["O", 0.5154, 0.3445, 0.3334], ["N", 0.5586, 0.75, 0.9016], ["O", 0.5586, 0.6436, 0.3441], ["N", 0.2811, 0.7006, 0.2874], ["O", 0.6708, 0.2074, 0.4375], ["O", 0.1684, 0.5962, 0.8022], ["Be", 0.5863, 0.9055, 0.5969], ["Be", 0.3935, 0.7688, 0.5662], ["Ta", 0.1246, 0.0266, 0.0929], ["Ta", 0.4576, 0.4965, 0.3205], ["O", 0.7495, 0.5634, 0.1707], ["Ta", 0.9527, 0.8183, 0.3862], ["Ta", 0.8316, 0.9056, 0.0818], ["Be", 0.7728, 0.0375, 0.6602], ["Be", 0.1933, 0.5849, 0.9667], ["N", 0.7853, 0.7413, 0.3731], ["O", 0.7837, 0.2923, 0.2177], ["O", 0.4768, 0.1146, 0.4444], ["N", 0.1806, 0.8767, 0.1494], ["O", 0.6754, 0.55, 0.5263], ["N", 0.0605, 0.3707, 0.6739], ["Ta", 0.8723, 0.0913, 0.887], ["Be", 0.4876, 0.1331, 0.0275], ["Ta", 0.2231, 0.8645, 0.3161], ["O", 0.0402, 0.1287, 0.5666], ["O", 0.4157, 0.8622, 0.0252], ["O", 0.984, 0.1709, 0.7944], ["O", 0.4659, 0.642, 0.5695], ["Ta", 0.1303, 0.2689, 0.2821], ["N", 0.9704, 0.9873, 0.9965], ["Ta", 0.6588, 0.2783, 0.7702], ["N", 0.6558, 0.5787, 0.774], ["Be", 0.8006, 0.5161, 0.4884], ["Be", 0.8944, 0.3858, 0.6539], ["Ta", 0.413, 0.8709, 0.8448], ["N", 0.2039, 0.2595, 0.8395], ["Be", 0.56, 0.602, 0.8859], ["Ta", 0.6755, 0.7498, 0.7667], ["N", 0.8945, 0.919, 0.2494], ["Be", 0.1419, 0.9092, 0.8108], ["O", 0.2929, 0.6707, 0.03], ["O", 0.6588, 0.7679, 0.5856], ["N", 0.6505, 0.8366, 0.1407], ["O", 0.653, 0.9949, 0.3327], ["N", 0.3418, 0.7698, 0.7247], ["N", 0.2723, 0.4527, 0.9488], ["O", 0.5783, 0.3817, 0.6441], ["Ta", 0.6838, 0.6993, 0.2456], ["O", 0.8754, 0.7473, 0.0696], ["Be", 0.8157, 0.4363, 0.2292], ["Be", 0.6324, 0.5064, 0.646], ["Be", 0.0114, 0.2591, 0.5457], ["Be", 0.5867, 0.655, 0.5063], ["O", 0.794, 0.3815, 0.75], ["N", 0.3431, 0.9827, 0.3164], ["O", 0.1421, 0.0157, 0.7312], ["O", 0.4401, 0.2691, 0.0079], ["Be", 0.4477, 0.9734, 0.4226], ["Be", 0.3291, 0.1144, 0.4255], ["O", 0.9388, 0.4494, 0.1666], ["Be", 0.547, 0.8134, 0.0347], ["O", 0.501, 0.0716, 0.1496], ["O", 0.8987, 0.9875, 0.7077], ["Be", 0.2597, 0.0429, 0.6711], ["O", 0.8325, 0.7785, 0.7796], ["O", 0.8114, 0.4393, 0.3736], ["O", 0.4679, 0.8806, 0.5212], ["Be", 0.5382, 0.2297, 0.3994], ["Be", 0.3895, 0.5285, 0.5713], ["O", 0.9009, 0.5118, 0.5853], ["Be", 0.372, 0.0488, 0.1838], ["O", 0.8715, 0.1065, 0.3625], ["N", 0.0803, 0.5734, 0.0499], ["Ta", 0.188, 0.711, 0.6747], ["O", 0.3691, 0.0184, 0.7544], ["O", 0.8684, 0.2819, 0.5608], ["Ta", 0.2002, 0.5909, 0.3885], ["O", 0.5787, 0.9093, 0.747], ["Be", 0.9828, 0.0335, 0.3116], ["Ta", 0.918, 0.5805, 0.0558], ["Ta", 0.8196, 0.2657, 0.3941], ["O", 0.259, 0.0672, 0.5361], ["Be", 0.5233, 0.3742, 0.9719], ["N", 0.0799, 0.941, 0.4065], ["O", 0.7464, 0.9629, 0.9307], ["Be", 0.017, 0.0691, 0.6891], ["Be", 0.0807, 0.4639, 0.1511], ["O", 0.2358, 0.8783, 0.9071], ["O", 0.1437, 0.3321, 0.1165], ["O", 0.1371, 0.4666, 0.29], ["Be", 0.7731, 0.7791, 0.5124], ["O", 0.5234, 0.063, 0.911], ["N", 0.3362, 0.4966, 0.4378], ["O", 0.1301, 0.5815, 0.5616], ["O", 0.0483, 0.6947, 0.3466], ["O", 0.5005, 0.5079, 0.9585], ["Be", 0.7857, 0.1939, 0.1215]]}, "run_times": ["r²SCAN and HSE06 on the channel's crystal in our DFT code (8 atoms): 8 s on 16 vCPUs (Intel Xeon).", "melt, quench and vibrations of the glass with PET-MAD, 6 runs (129 atoms): 2,980 to 4,821 s each on 4 vCPUs (AMD EPYC).", "r²SCAN relaxation of the glass in our DFT code, 6 runs (129 atoms): 177 to 605 s each on 16 vCPUs (AMD EPYC, Intel Xeon).", "levels of the glass in our DFT code, once with HSE06 and twice with dielectric-dependent PBE0, 6 runs (129 atoms): 220 to 922 s each on 16 vCPUs (AMD EPYC, Intel Xeon).", "melt and quench of the insulator on the channel with PET-MAD, 10 runs (300 atoms): 934 to 1,247 s each on 16 vCPUs (AMD EPYC, Intel Xeon).", "r²SCAN relaxation of the stack in our DFT code, 10 runs (396 atoms): 188 to 365 s each on 16 vCPUs (AMD EPYC, Intel Xeon)."]}